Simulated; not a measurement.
{"formula": "C11H17F3N2O2", "space_group": "P-1", "property": "effective masses", "method": {"name": "r²SCAN+rVV10 without spin–orbit coupling or phonons, as the bare bands' conductivity masses, averaged over each edge's carriers at 300 K", "program": "The DFT code and BoltzTraP2 26.3.1"}, "notes": ["A carrier's mass is the harmonic mean over directions.", "The distance to the next band is the least at one k-point, among the states within 0.1 eV of the edge.", "Values are capped at 50 mₑ. A heavier mass is only rough, and the interpolation's noise can make it far too light.", "Coordinates of k are in the reciprocal axes of the conventional cell.", "The remaining notes are on the crystal's structure and ground state.", "In a crystal of molecules, the gap in r²SCAN+rVV10 was typically 35 to 45% narrower than by G₀W₀ in our tests."], "structure": {"cell": {"a": 7.013, "b": 8.238, "c": 11.05, "alpha": 87.43, "beta": 83.17, "gamma": 75.01}, "sites": [["C", "2i", 0.0591, 0.4295, 0.1635], ["C", "2i", 0.1587, 0.5969, 0.303], ["C", "2i", 0.254, 0.8865, 0.6436], ["C", "2i", 0.2649, 0.6107, 0.0871], ["C", "2i", 0.2663, 0.9663, 0.8559], ["C", "2i", 0.3187, 0.1857, 0.4082], ["C", "2i", 0.3292, 0.6491, 0.3497], ["C", "2i", 0.3648, 0.7903, 0.5339], ["C", "2i", 0.3803, 0.8552, 0.7497], ["C", "2i", 0.4231, 0.1015, 0.2903], ["C", "2i", 0.4309, 0.2385, 0.4895], ["H", "2i", 0.0246, 0.3494, 0.2397], ["H", "2i", 0.0768, 0.4729, 0.851], ["H", "2i", 0.0366, 0.7094, 0.2906], ["H", "2i", 0.1063, 0.3541, 0.0813], ["H", "2i", 0.1022, 0.5166, 0.372], ["H", "2i", 0.1043, 0.763, 0.489], ["H", "2i", 0.1153, 0.8508, 0.6692], ["H", "2i", 0.14, 0.7205, 0.0764], ["H", "2i", 0.2156, 1.0204, 0.6187], ["H", "2i", 0.2979, 0.5396, 0.003], ["H", "2i", 0.3222, 0.1343, 0.2199], ["H", "2i", 0.3506, 0.3037, 0.5707], ["H", "2i", 0.395, 0.6545, 0.0997], ["H", "2i", 0.392, 0.7289, 0.2828], ["H", "2i", 0.4483, 0.5378, 0.3662], ["H", "2i", 0.4503, 0.966, 0.3071], ["H", "2i", 0.4517, 0.3665, 0.2006], ["O", "2i", 0.1357, 0.2025, 0.4287], ["O", "2i", 0.4045, 0.688, 0.7911], ["N", "2i", 0.2189, 0.5027, 0.1896], ["N", "2i", 0.2533, 0.74, 0.4618], ["F", "2i", 0.0833, 0.9429, 0.8844], ["F", "2i", 0.2421, 0.1326, 0.8295], ["F", "2i", 0.3596, 0.9347, 0.9567]], "relaxed_in": "r²SCAN+rVV10", "starting_structure": "a measured one from the Crystallography Open Database"}, "values": {"electron_mass_mₑ": 3.0, "electron_masses_by_direction_mₑ": {"along a": 1.0, "normal to the ac plane": 44, "normal to the ab plane": "over 50"}, "electron_density_of_states_mass_mₑ": 5.8, "effective_density_of_conduction_states_at_300_K_per_cm3": 3.5e+20, "conduction_bottom_at": "zone-boundary point k = (0.5, 0.5, 0.5)", "distance_to_the_next_conduction_band_eV": 0.2, "hole_mass_mₑ": 4.0, "hole_masses_by_direction_mₑ": {"at 11° from a": 1.9, "at 11° from the normal to the ac plane": 4.5, "normal to the ab plane": "over 50"}, "hole_density_of_states_mass_mₑ": 4.7, "effective_density_of_valence_states_at_300_K_per_cm3": 2.6e+20, "valence_top_at": "zone-boundary point k = (0.5, 0, 0)", "distance_to_the_next_valence_band_eV": 0.16}, "ground_state": {"method": "r²SCAN+rVV10", "program": "dft", "energy_above_hull_meV_per_atom": 231, "magnetic_order": "none"}, "notes_on_the_results": {"notes": ["Electrons, whose edge lies at the zone-boundary point k = (0.5, 0.5, 0.5): 1.04 mₑ along a, 43.9 normal to the ac plane and 2200 normal to the ab plane, with a harmonic mean of 3.04. Their density-of-states mass, with all bands and valleys, is 5.84 mₑ. At the edge's own wavevector, the next band lies 0.33 eV higher. Among the states within 0.1 eV of the edge, that vertical distance falls to about 0.20 eV.", "Holes, whose edge lies at the zone-boundary point k = (0.5, 0, 0): 1.93 mₑ at 11° from a, 4.46 at 11° from the normal to the ac plane and 5900 normal to the ab plane, with a harmonic mean of 4.04. Their density-of-states mass, with all bands and valleys, is 4.69 mₑ. At the edge's own wavevector, the next band lies 0.34 eV lower. Among the states within 0.1 eV of the edge, that vertical distance falls to about 0.16 eV.", "The remaining notes are on the crystal's structure and ground state.", "Its volume ends 6% smaller than in the measured structure from which it began. The calculation leaves out thermal and zero-point expansion."], "on_the_method": {"known_error": "We have no test on crystals of molecules or on bands as narrow as its electrons' and holes', whose masses depend strongly on the functional, and whose real carriers often hop as small polarons."}}, "run_times": {"this_property": ["r²SCAN+rVV10 single point with band energies, 5 runs (70 atoms, 18 k-points): from 33 s (bands at 46 k-points) to 1.9 min (bands at 320 k-points) on 16 vCPUs, summing to 5.3 min.", "BoltzTraP2, band interpolation and Boltzmann transport (70 atoms, 5 bands, 574 irreducible k-points): 4 s on 4 vCPUs (Intel Xeon).", "Together these used 86 vCPU-minutes."]}}